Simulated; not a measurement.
{"formula": "CrTaO4", "space_group": "Cmmm", "property": "electric field gradients and quadrupole couplings", "method": {"name": "r²SCAN+U (U = 1 eV on Cr)", "program": "dft", "known_error": "In our tests on 74 crystals, none a known magnet or with a U, 83 quadrupole couplings lay typically 10% from the measured ones, but small ones can be far off, and in four salts with nearly degenerate d orbitals Fe's Mössbauer splittings were mostly 1.6 to 3 times too large."}, "notes": ["The gradients are for atoms at rest. Vzz is the tensor's principal value of largest size. A coupling is the size of eQVzz/h, for the isotope's tabulated quadrupole moment Q (Stone, IAEA, INDC(NDS)-0833, 2021). A site's number counts its element's sites in the structure's order.", "Spin–orbit coupling is left out, which can move the gradients at and beside Ta. In our tests it moved some heavy elements' by next to nothing, and Bi's in Bi₂Se₃ by over half.", "The gradients are those of the magnetic state, whose order, uneven filling of the orbitals or slight distortion can give a site a gradient or an asymmetry that the structure's symmetry forbids. Where it makes a site's atoms differ, the largest is given. An NQR line leaves out the hyperfine field of that order, which would split it.", "The remaining notes are on the crystal's structure and ground state.", "In our tests on oxides, the gap in r²SCAN with a U missed measured ones by 0.5 eV on average, and was about as often too wide as too narrow.", "r²SCAN+U can choose the wrong magnetic order, or give one to a crystal that really has none."], "caution": "Some of these results are doubtful; see the notes after them.", "values": {"sites": {"Cr": {"Vzz_1e21_V_per_m2": 2.37, "asymmetry": 0.87, "isotope": "53Cr", "quadrupole_coupling_size_MHz": 8.58, "highest_NQR_line_MHz": 4.8}, "Ta": {"Vzz_1e21_V_per_m2": -23.1, "asymmetry": 0.98, "isotope": "181Ta", "quadrupole_coupling_size_MHz": 1771, "highest_NQR_line_MHz": 340}, "O1": {"Vzz_1e21_V_per_m2": -4.23, "asymmetry": 0.35, "Vzz_axis": "along b", "isotope": "17O", "quadrupole_coupling_size_MHz": 2.62, "highest_NQR_line_MHz": 0.767}, "O2": {"Vzz_1e21_V_per_m2": -4.54, "asymmetry": 0.88, "Vzz_axis": "along a", "isotope": "17O", "quadrupole_coupling_size_MHz": 2.81, "highest_NQR_line_MHz": 0.758}}}, "structure": {"cell": {"a": 6.471, "b": 6.583, "c": 3.06}, "sites": [["Cr", "2a", 0, 0, 0], ["Ta", "2c", 0.5, 0, 0.5], ["O", "4h", 0.1968, 0, 0.5], ["O", "4i", 0, 0.3051, 0]], "relaxed_in": "r²SCAN+U (U = 1 eV on Cr)", "starting_structure": "a calculated one from the Alexandria database"}, "ground_state": {"method": "r²SCAN+U", "program": "dft", "energy_above_hull_meV_per_atom": 24, "magnetic_order": "antiferromagnetic"}, "notes_on_the_results": {"notes": ["By Löwdin's projections, O1's p orbital along the axis of Vzz holds 1.74 electrons, and the two across it 1.64 each on average; O2's p orbital along the axis of Vzz holds 1.72 electrons, and the two across it 1.63 each on average. These counts move charge from anions to cations, so they compare only between sites with like neighbours, and to about 0.03 electron. In our tests an imbalance of under 0.2 electron followed the gradient poorly.", "Where the asymmetry is near 1, Vzz's sign and axis say little.", "The remaining notes are on the crystal's structure and ground state.", "The crystal lies 24 meV per atom above another structure of this formula, one from the Materials Project in space group I4_1md."]}, "run_times": {"this_property": ["r²SCAN+U single point with electric field gradients (12 atoms, 288 k-points, spin-polarised): 13 s on 16 vCPUs (AMD EPYC).", "r²SCAN+U single point (12 atoms, 288 k-points, spin-polarised): 14 s on 16 vCPUs (AMD EPYC).", "Together these used 7.2 vCPU-minutes."]}}